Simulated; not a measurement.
{"formula": "Mg3ZnBi", "space_group": "P2_1/m", "property": "Bader charges", "method": {"name": "r²SCAN, with Bader's analysis of the density", "program": "our DFT code", "known_error": "In our tests on over 100 crystals, our DFT code's and VASP's mean charges of an element differed by 0.01 e in the median, and by about 0.3 e at most, in perchlorates, where our DFT code's match a calculation with all the electrons."}, "notes": ["Sites are numbered by element in the order of the structure's list, and are given only where an element's atoms differ by 0.05 e or more.", "A Bader charge is not an oxidation state: in a salt it's usually smaller, and in an alloy it also counts how the atoms share the space.", "Our own script averages the atoms' charges, and gives any maximum of the density on a bond between two like atoms of a non-metal or metalloid to those atoms.", "Electrons between the atoms, as in an electride, count as an atom's unless the density has a maximum there.", "The values leave out spin–orbit coupling."], "values": {"mean_charges_e": {"Mg": 1.44, "Zn": -1.87, "Bi": -2.44}, "charges_of_unlike_sites_e": {"Mg1": 1.4, "Mg2": 1.43, "Mg3": 1.48}, "mean_basin_volumes_Å3": {"Mg": 8.6, "Zn": 33.2, "Bi": 55.9}}, "structure": {"cell": {"a": 7.573, "b": 4.379, "c": 7.574, "beta": 113.8}, "sites": [["Mg", "2e", 0.0595, 0.25, 0.1637], ["Mg", "2e", 0.6155, 0.25, 0.8279], ["Mg", "2e", 0.792, 0.25, 0.4828], ["Zn", "2e", 0.4129, 0.25, 0.4359], ["Bi", "2e", 0.2025, 0.25, 0.8243]], "relaxed_in": "r²SCAN", "starting_structure": "a calculated one from the Alexandria database"}, "ground_state": {"method": "r²SCAN", "program": "our DFT code", "energy_above_hull_meV_per_atom": 88, "magnetic_order": "none"}, "run_times": {"this_property": ["Our DFT code, r²SCAN single point with Bader charges (10 atoms, 384 k-points): 14 s on 16 vCPUs (AMD EPYC)."]}}